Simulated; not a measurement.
{"formula": "CsNaFeO3", "space_group": "Cmcm", "property": "magnetic ground state among collinear orders", "method": {"name": "r²SCAN+U (U = 2.5 eV on Fe)", "program": "dft", "known_error": "On oxides and halides with a U in our tests, it told rightly whether a magnet has a net moment or is an antiferromagnet in 158 of 184, missed measured ordered moments by 0.3 μB on average, and gave an order to 10 of 11 that really have none. Its competing phases and elements may have used any of our builds. Put on one zero, their energies agreed within 0.13 meV per atom in nine of ten, but about one magnetic run in fifty ended in another state."}, "notes": ["The moments are spins alone, and a site's is that within a sphere whose radius is about 0.4 of its atom's shortest bond.", "A label such as O1 counts that element's sites, in the structure's order.", "In our tests on oxides, the gap in r²SCAN with a U missed measured ones by 0.5 eV on average, and was about as often too wide as too narrow."], "caution": "Some of these results are doubtful; see the notes after them.", "values": {"magnetic_order": "antiferromagnetic", "kind_of_order_is_decided_in_this_method": true, "net_moment_μB_per_formula_unit": 0.0, "site_moments_μB": {"Fe": [3.14, -3.14], "O1": [0.4, -0.4]}, "list_of_orders": [{"order": "spins opposed in all of the Fe–Fe pairs at 2.97 Å, none at 5.94 Å, none at 6.12 Å and all at 6.30 Å", "energy_meV_per_magnetic_atom": -32}, {"order": "the ground state's order (spins opposed in all of the Fe–Fe pairs at 2.97 Å, all at 5.94 Å, half at 6.12 Å and half at 6.30 Å)", "energy_meV_per_magnetic_atom": -32}, {"order": "spins opposed in all of the Fe–Fe pairs at 2.97 Å, none at 5.94 Å, all at 6.12 Å and none at 6.30 Å", "energy_meV_per_magnetic_atom": -31}, {"order": "parallel spins", "energy_meV_per_magnetic_atom": 0}]}, "structure": {"cell": {"a": 5.913, "b": 11.185, "c": 5.54}, "sites": [["Cs", "4c", 0, 0.2339, 0.25], ["Na", "4c", 0, 0.9167, 0.25], ["Fe", "4c", 0, 0.542, 0.25], ["O", "4c", 0, 0.7042, 0.25], ["O", "8e", 0.2919, 0, 0]], "relaxed_in": "r²SCAN+U (U = 2.5 eV on Fe)", "starting_structure": "a calculated one from the Alexandria database"}, "ground_state": {"method": "r²SCAN+U", "program": "dft", "energy_above_hull_meV_per_atom": 59}, "notes_on_the_results": {"notes": ["By their coarse meshes of k-points, the list's energies can be several meV off.", "Spins are opposed in all of the Fe–Fe pairs at 2.92 Å. The spins form alternating (112) layers, 2.4 Å apart.", "This is the lowest state found from ten collinear starts. The list's distances and energies, per Fe, are from rougher runs with fewer k-points, on the structure relaxed from parallel spins. With the two compared states relaxed and with the full k-points, this state lies 70 meV per Fe below parallel spins. The order that is lowest in the list has no final run to set against this one, so the pattern of the opposed spins is in doubt. The list leaves out further states, from +2.6 up. In the list, the states at −31 and 0 are metals.", "This order ends lower than in the list, after a relaxation that strains the crystal by up to 1.1% and shifts atoms by up to 0.05 Å.", "The electrons with a U may settle in several states, and this is the lowest that a search found in this cell."]}}